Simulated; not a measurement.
{"formula": "Zr6CuO", "space_group": "P-1", "property": "Bader charges", "method": {"name": "r²SCAN, with Bader's analysis of the density", "program": "our DFT code", "known_error": "In our tests on over 100 crystals, our DFT code's and VASP's mean charges of an element differed by 0.01 e in the median, and by about 0.3 e at most, in perchlorates, where our DFT code's match a calculation with all the electrons."}, "notes": ["Sites are numbered by element in the order of the structure's list, and are given only where an element's atoms differ by 0.05 e or more.", "A Bader charge is not an oxidation state: in a salt it's usually smaller, and in an alloy it also counts how the atoms share the space.", "Our own script averages the atoms' charges, and gives any maximum of the density on a bond between two like atoms of a non-metal or metalloid to those atoms.", "Electrons between the atoms, as in an electride, count as an atom's unless the density has a maximum there.", "The remaining notes are on the crystal's structure and ground state.", "r²SCAN binds monovalent Cu in oxides too weakly against divalent Cu and the metal, by about 0.1 eV for each Cu atom in our test against measurement. So it makes Cu₂O unstable against CuO and Cu, though the real one is stable."], "structure": {"cell": {"a": 5.058, "b": 5.721, "c": 5.876, "alpha": 81.24, "beta": 66.45, "gamma": 89.15}, "sites": [["Zr", "2i", 0.0965, 0.6347, 0.7589], ["Zr", "2i", 0.2557, 0.1723, 0.4952], ["Zr", "2i", 0.4287, 0.7174, 0.1498], ["Cu", "1a", 0, 0, 0], ["O", "1h", 0.5, 0.5, 0.5]], "relaxed_in": "r²SCAN", "starting_structure": "a calculated one from the Alexandria database"}, "values": {"mean_charges_e": {"Zr": 0.51, "Cu": -1.57, "O": -1.49}, "charges_of_unlike_sites_e": {"Zr1": 0.11, "Zr2": 0.52, "Zr3": 0.89}, "mean_basin_volumes_Å3": {"Zr": 20.2, "Cu": 22.0, "O": 10.5}}, "ground_state": {"method": "r²SCAN", "program": "our DFT code", "energy_above_hull_meV_per_atom": 90, "magnetic_order": "none"}, "run_times": {"this_property": ["Our DFT code, r²SCAN single point with Bader charges (8 atoms, 640 k-points): 33 s on 16 vCPUs (AMD EPYC)."]}}